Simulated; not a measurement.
{"formula": "Hf3TaMn3Fe5", "space_group": "P3m1", "property": "a calculation that gave no result", "of": {"calculation": "magnetocrystalline anisotropy", "settings": {"functional": "r2SCAN", "self-consistent": false}}, "method": {"name": "magnetocrystalline anisotropy, for the crystal as relaxed in r²SCAN", "program": "dft"}, "notes": ["The remaining notes are on the crystal's structure and ground state.", "r²SCAN puts the magnetic metals Cr, Fe and Co too low in energy beside many of their compounds, so one that has been made can seem unstable, most of all where that element is among its competing phases.", "The magnetic orders were compared without spin–orbit coupling, which is strong on Ta, and can change which is lowest.", "r²SCAN can give a metal moments that are too large, or that the real one lacks, and can choose the wrong order."], "structure": {"cell": {"a": 4.986, "c": 8.03}, "sites": [["Hf", "1a", 0, 0, 0], ["Hf", "1a", 0, 0, 0.3796], ["Hf", "1b", "1/3", "2/3", 0.5056], ["Ta", "1b", "1/3", "2/3", 0.8771], ["Mn", "3d", 0.8329, 0.1671, 0.6952], ["Fe", "1c", "2/3", "1/3", 0.4392], ["Fe", "1c", "2/3", "1/3", 0.9439], ["Fe", "3d", 0.4986, 0.5014, 0.1888]], "relaxed_in": "r²SCAN", "starting_structure": "a calculated one, made by putting other elements into a structure from the Materials Project or the Crystallography Open Database and relaxing it with the learned potential PET-OMat"}, "ground_state": {"method": "r²SCAN", "program": "dft", "energy_above_hull_meV_per_atom": 61, "magnetic_order": "ferrimagnetic"}, "notes_on_the_results": {"notes": ["The anisotropy is not settled, since the spins' response to spin–orbit coupling comes out unstable. An unstable response may be the method's fault, or the calculated collinear order may be no minimum."]}, "run_times": {"this_calculation": ["r²SCAN single point with force-theorem magnetic anisotropy, stopped by an error, 3 runs (12 atoms, 288 k-points, spin-polarised): 78 s to 5.0 min each on 16 vCPUs (Intel Xeon), summing to 8.2 min."]}}